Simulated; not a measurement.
{"formula": "CsLiHfSe3", "space_group": "Cmcm", "property": "spin–orbit splittings at the band edges", "method": {"name": "r²SCAN with spin–orbit coupling", "program": "dft", "known_error": "In our tests on 11 semiconductors with no atom heavier than tellurium, r²SCAN's split-off energies were typically 5% under the measured ones (in Carrier and Wei, arXiv:cond-mat/0403409), while its gaps are usually too narrow, and its spin splittings have had only one test against measurement (Sakano et al., arXiv:1205.3005)."}, "notes": ["The bands, and so the gap, were made self-consistent with spin–orbit coupling, with no atom moved.", "The crystal has an inversion, which with time reversal keeps every level twofold, so no band's spins are split.", "Coordinates of k are in the reciprocal axes of the conventional cell.", "The remaining notes are on the crystal's structure and ground state.", "The gap in r²SCAN+rVV10 is typically 20 to 30% too narrow, by our tests.", "With spin–orbit coupling a gap in r²SCAN+rVV10 is usually too narrow, so it needn't be nearer the real one than the gap without."], "caution": "Some of these results are doubtful; see the notes after them.", "values": {"r²SCAN_gap_without_the_coupling_eV": 1.45, "r²SCAN_gap_with_the_coupling_eV": 1.34, "valence_top_at": "Γ", "conduction_bottom_at": "near k = (0.5, 0, 0)", "valence_spin_splitting_meV": 0, "valence_spin_splitting_coefficient_α_eV_Å": 0, "conduction_spin_splitting_meV": 0, "conduction_spin_splitting_coefficient_α_eV_Å": 0}, "structure": {"cell": {"a": 3.937, "b": 15.591, "c": 10.401}, "sites": [["Cs", "4c", 0, 0.2596, 0.25], ["Li", "4c", 0, 0.5421, 0.25], ["Hf", "4a", 0, 0, 0], ["Se", "4c", 0, 0.9507, 0.25], ["Se", "8f", 0, 0.3851, 0.5418]], "relaxed_in": "r²SCAN+rVV10", "starting_structure": "a calculated one from the Open Quantum Materials Database"}, "ground_state": {"method": "r²SCAN+rVV10", "program": "dft", "energy_above_hull_meV_per_atom": 0, "magnetic_order": "none"}, "notes_on_the_results": {"notes": ["Without the coupling, the valence edge at Γ has three levels within 473 meV. With it, the second pair of levels there lies 219 meV lower than the first, and the third 707 meV lower. The closest fit to one threefold level has a split-off energy of 461 meV. That doesn't count as a value, since levels so far apart may be unrelated, and fit by chance.", "Without the coupling, the conduction edge isn't a threefold level that lies clear of the other bands, so it gets no split-off energy."]}, "run_times": {"this_property": ["r²SCAN single point, 2 runs (12 atoms): 11 s (48 k-points) and 26 s (120 k-points) on 4 vCPUs (Intel Xeon).", "r²SCAN single point with band energies (12 atoms, 48 k-points, bands at 66 k-points): 5 s on 16 vCPUs (AMD EPYC).", "r²SCAN single point with band energies (12 atoms, 48 k-points, bands at 30 k-points): 20 s on 4 vCPUs (Intel Xeon).", "r²SCAN+SOC single point with band energies (12 atoms, 48 k-points, with a search for the band edges over many further k-points): 18 s on 16 vCPUs (Intel Xeon).", "Together these used 9.9 vCPU-minutes."]}}